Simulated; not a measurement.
{"formula": "AgPuCl6", "space_group": "R-3", "property": "refractive index and optical absorption", "method": {"name": "r²SCAN+rVV10 by independent particles, moved to HSE06's gap, without excitons, local fields, phonons or spin–orbit coupling", "program": "dft", "known_error": "We have no test on magnets, and in our tests on 54 other crystals with direct gaps over 1.2 eV, it missed the refractive index measured below the gap by 3% on average."}, "notes": ["Spin–orbit coupling, which is left out, splits a partly filled f shell, and may change the gap and this spectrum markedly.", "The onsets share the error of HSE06's gap. We have no test on such magnets, and in our tests on four magnetic dioxides of actinides HSE06 missed the measured gap by 0.3 eV on average.", "Coordinates of k are in the reciprocal axes of the conventional cell.", "The remaining notes are on the crystal's structure and ground state.", "A partly filled 5f shell has several states in r²SCAN, and a calculation can end in one that is up to 0.1 eV per atom above the lowest, with another gap and another ranking of the magnetic orders.", "r²SCAN puts the filled 5f levels of plutonium too high and the empty ones too low, so the real gap may be much wider than r²SCAN's, as it was by 1.5 to 2 eV in our tests of three dioxides.", "r²SCAN+rVV10 can choose the wrong magnetic order, or give one to a crystal that really has none."], "caution": "Some of these results are doubtful; see the notes after them.", "values": {"refractive_index_at_long_wavelengths": 2.61, "electronic_permittivity": 6.83, "refractive_index_at_589_nm": 2.16, "refractive_index_at_589_nm_by_polarisation": {"across c": 2.08, "along c": 2.31}, "birefringence_at_long_wavelengths": 0.13, "birefringence_at_589_nm": 0.22, "abbe_number": null, "onset_of_direct_absorption_at_1_per_μm_eV": 1.14, "onset_above_band_gap_eV": 0.14, "onset_of_direct_absorption_at_10_per_μm_eV": 1.23, "direct_absorption_at_589_nm_per_μm": 7.9, "efficiency_of_an_ideal_solar_cell_0.5_μm_thick_by_direct_absorption_percent": 27.8}, "structure": {"cell": {"a": 6.361, "c": 17.827}, "sites": [["Ag", "3a", 0, 0, 0], ["Pu", "3b", 0, 0, 0.5], ["Cl", "18f", -0.0077, 0.3204, 0.582]], "relaxed_in": "r²SCAN+rVV10", "starting_structure": "a calculated one from the Open Quantum Materials Database"}, "ground_state": {"method": "r²SCAN+rVV10", "program": "dft", "energy_above_hull_meV_per_atom": 51, "magnetic_order": "ferromagnetic", "kind_of_order_is_decided_in_this_method": false}, "notes_on_the_results": {"notes": ["Every transition is moved up by 0.62 eV, which makes the least direct gap 1.12 eV, as in HSE06. The band gap in HSE06 is 1.00 eV, and without phonons nothing is absorbed between the two.", "The transition across r²SCAN+rVV10's least direct gap, at the zone-boundary point k = (0, 0.5, 1), is weak: its Kane energy 2|p|²/m is 0.02 eV, as a mean over polarisations (0.02 across c and 0.03 along c). No transition at that point up to 3.0 eV higher has a mean Kane energy of 1 eV.", "The polarisations' onsets lie close together: their spread, from where one reaches 1 per μm to where all do, is 0.01 eV.", "Up to 8 eV, the mean ε₂, smoothed by 0.1 eV, has 5 peaks, of which the lowest in energy and the most prominent are 7.9 at 1.4 eV, 4.5 at 2.9 eV, 2.4 at 5.4 eV and 3.4 at 6.7 eV.", "Light of 589 nm lies above the direct gap, so the index there is the real part of a complex one, which we haven't tested and which can change fast with the wavelength. The mean index rises by 1.1900 from 656 to 486 nm, for an Abbe number of 1.0, which doesn't count, since the crystal absorbs at or near those wavelengths.", "Sunlight (AM1.5G) offers 48.3 mA/cm² above the band gap of 1.00 eV, of which a film 500 nm thick on a mirror, with no reflection at its front, absorbs 42.8 by direct transitions. With only the radiative loss of a perfect absorber with that gap, a film's efficiency would be 27.8%. That is as uncertain as the absorption near the edge.", "The shift exceeds the gap that it corrects, so the strength of the absorption near the edge is uncertain. Where that absorption is strong, the index is uncertain too, even at long wavelengths. In a magnet one shift for all transitions is crude, and those within an ion's own shell, which colour many such crystals, are missing. With Pu, spin–orbit coupling could lower the edge by anything from almost nothing to about 1.2 eV, and no value from this spectrum is corrected for that. If p, d or f levels of Pu form a band edge, spin–orbit coupling mixes them, which can brighten a weak or forbidden transition, though not one that parity forbids. r²SCAN+rVV10 misplaces the f levels of Pu, so the transitions from or to them are unreliable.", "The remaining notes are on the crystal's structure and ground state.", "The ground state's moments on plutonium are the spins alone, without the orbital moments that spin–orbit coupling brings. The real moments on plutonium, and their order, may be quite different, or they may vanish.", "The magnetic order is undecided, since the lowest states are too close to rank with confidence.", "The gap depends on the order: in r²SCAN+rVV10 and on the same k-points, another state, with opposed spins and no net moment, has a gap that is 0.12 eV wider."]}, "run_times": {"this_property": ["HSE06 single point with band energies, 2 runs (8 atoms, 50 k-points, bands at 2 k-points, spin-polarised): 2.3 to 7.5 min each on 16 vCPUs.", "PBEsol+U single point, 2 runs (8 atoms, 16 k-points, spin-polarised): 6 to 8 s each on 4 vCPUs.", "PBEsol+U search for the lowest filling of the orbitals (8 atoms, 16 k-points, spin-polarised, light settings): 23 s on 4 vCPUs (AMD EPYC).", "r²SCAN+rVV10 single point with independent-particle optics, 2 runs (8 atoms, 6×6×6 k-mesh, spin-polarised): 44 s (1 k-point for the optics, 25 empty bands) and 2.1 min (51 empty bands, k·p interpolation between the k-points) on 16 vCPUs (AMD EPYC).", "Together these used 3.4 vCPU-hours."]}}